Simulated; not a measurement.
{"formula": "BaSn2S3", "space_group": "P2_1/m", "property": "electronic permittivity and Born charges", "method": {"name": "HSE06 perturbation theory, with the ions held, on the structure from r²SCAN+rVV10", "program": "dft", "known_error": "In our tests of HSE06 on 19 crystals without moments, the electronic permittivity was typically 2% from the measured one, and at worst 35% too low."}, "notes": ["The indices and the reflectance, at normal incidence, hold well below the gap and above the vibrations, and the polarisability is by Clausius and Mossotti's relation. A single permittivity is a mean over directions, and the single index and the reflectance follow from the mean electronic permittivity. The principal indices are listed lowest first, and the birefringence is their spread.", "Tensors have x along a and y in the plane of a and b, and a Born tensor is that of the atom at its site's listed position, with a row for each direction of the field. An element's sites are numbered in the structure's order.", "The structure's stability wasn't tested in HSE06.", "The values leave out spin–orbit coupling.", "The remaining notes are on the crystal's structure and ground state.", "The gap in r²SCAN+rVV10 is typically 20 to 30% too narrow, by our tests."], "caution": "Some of these results are doubtful; see the notes after them.", "values": {"electronic_permittivity": 7.71, "refractive_index": 2.78, "principal_refractive_indices": [2.743, 2.783, 2.803], "birefringence": 0.06, "reflectance_below_the_gap": 0.221, "electronic_polarisability_Å3_per_formula_unit": 26.6, "electronic_permittivity_tensor": [[7.64, 0, 0.11], [0, 7.86, 0], [0.11, 0, 7.63]], "born_charges_e": [{"site": "Ba1", "mean": 2.81, "tensor": [[2.87, 0, -0.37], [0, 3.07, 0], [-0.23, 0, 2.48]]}, {"site": "Ba2", "mean": 3.05, "tensor": [[3.09, -0.1, -0.03], [-0.27, 3.13, 0.23], [-0.08, 0.26, 2.92]]}, {"site": "Sn1", "mean": 2.75, "tensor": [[1.73, 0, 0.06], [0, 2.69, 0], [0.02, 0, 3.81]]}, {"site": "Sn2", "mean": 3.05, "tensor": [[3.19, 0, 0.15], [0, 2.5, 0], [0.85, 0, 3.48]]}, {"site": "Sn3", "mean": 2.85, "tensor": [[2.75, -0.15, 0.26], [0.17, 2.54, 0.22], [0.28, -0.03, 3.27]]}, {"site": "Sn4", "mean": 2.8, "tensor": [[2.66, 0.32, 0.19], [0.73, 3.32, -0.61], [-0.27, -0.75, 2.42]]}, {"site": "S1", "mean": -3.05, "tensor": [[-3.72, 0, -0.25], [0, -2.64, 0], [-0.71, 0, -2.78]]}, {"site": "S2", "mean": -2.64, "tensor": [[-1.81, 0, -0.39], [0, -3.52, 0], [-0.01, 0, -2.6]]}, {"site": "S3", "mean": -2.81, "tensor": [[-3.07, 0, 0.37], [0, -2.68, 0], [0.81, 0, -2.67]]}, {"site": "S4", "mean": -2.73, "tensor": [[-2.86, -0.07, 0.1], [-0.62, -2.55, 1.06], [0.37, 0.99, -2.77]]}, {"site": "S5", "mean": -3.02, "tensor": [[-1.96, 0.1, -0.21], [-0.12, -3.46, -0.13], [-0.46, -0.03, -3.63]]}, {"site": "S6", "mean": -3.01, "tensor": [[-3.28, -0.25, -0.11], [0.11, -2.69, -0.35], [-0.2, -0.57, -3.07]]}]}, "structure": {"cell": {"a": 6.162, "b": 13.522, "c": 11.844, "beta": 100.9}, "sites": [["Ba", "2e", 0.1207, 0.25, 0.476], ["Ba", "4f", 0.2067, 0.0782, 0.871], ["Sn", "2e", 0.6169, 0.25, 0.7933], ["Sn", "2e", 0.8427, 0.25, 0.1009], ["Sn", "4f", 0.2212, 0.5511, 0.4488], ["Sn", "4f", 0.4547, 0.1142, 0.2266], ["S", "2e", 0.2484, 0.25, 0.0701], ["S", "2e", 0.5725, 0.25, 0.3785], ["S", "2e", 0.9597, 0.25, 0.7174], ["S", "4f", 0.0876, 0.0792, 0.2897], ["S", "4f", 0.2576, 0.6069, 0.0505], ["S", "4f", 0.408, 0.0714, 0.6138]], "relaxed_in": "r²SCAN+rVV10", "starting_structure": "a measured one from the Crystallography Open Database"}, "ground_state": {"method": "r²SCAN+rVV10", "program": "dft", "energy_above_hull_meV_per_atom": 0, "magnetic_order": "none"}, "notes_on_the_results": {"notes": ["Those differ slightly, which adds to the error of any difference between the runs, and can by itself fail a check.", "The field's first k-mesh was too coarse, so HSE06's response is from a finer one.", "The remaining notes are on the crystal's structure and ground state.", "Learned potentials relaxed some other structures of this formula and put them higher, and DFT didn't calculate them, so one may still be lower."]}, "run_times": {"this_property": ["HSE06 single point (36 atoms, 6 k-points): 42 s on 16 vCPUs (AMD EPYC).", "HSE06 DFPT permittivity and Born charges with their ground state (36 atoms, 6 k-points): 48 min on 32 vCPUs (AMD EPYC).", "r²SCAN DFPT permittivity and Born charges with their ground state (36 atoms, 6 k-points): 4.2 min on 16 vCPUs (AMD EPYC).", "r²SCAN DFPT permittivity and Born charges with their ground state (36 atoms, 20 k-points, further k-points of its own for the field's response): 2.1 min on 16 vCPUs (AMD EPYC).", "HSE06 DFPT permittivity and Born charges with their ground state (36 atoms, 24 k-points, further k-points of its own for the field's response): 10 min on 32 vCPUs (AMD EPYC).", "Together these used 33 vCPU-hours."]}}